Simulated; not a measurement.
{"formula": "SrZnBr4", "space_group": "I4_1/a", "property": "electric field gradients and quadrupole couplings", "method": {"name": "r²SCAN+rVV10", "program": "dft", "known_error": "In our tests on 74 crystals, 83 quadrupole couplings of various elements lay typically 10% from the measured ones, and within 25% four times in five, though small ones can be far off."}, "notes": ["The gradients are for atoms at rest. Vzz is the tensor's principal value of largest size. A coupling is the size of eQVzz/h, for the isotope's tabulated quadrupole moment Q (Stone, IAEA, INDC(NDS)-0833, 2021).", "The remaining notes are on the crystal's structure and ground state.", "The gap of a halide in r²SCAN+rVV10 is typically 25 to 35% too narrow, by our tests."], "structure": {"origin_choice": 2, "cell": {"a": 6.832, "c": 15.165}, "sites": [["Sr", "4a", 0, 0.25, 0.125], ["Zn", "4b", 0, 0.25, 0.625], ["Br", "16f", 0.1596, 0.0084, 0.2927]], "relaxed_in": "r²SCAN+rVV10", "starting_structure": "a calculated one, made by putting other elements into a structure from the Materials Project or the Crystallography Open Database and relaxing it with the learned potential PET-OMat"}, "values": {"sites": {"Sr": {"Vzz_1e21_V_per_m2": 0.129, "asymmetry": 0.0, "isotope": "87Sr", "quadrupole_coupling_size_MHz": 0.951, "highest_NQR_line_MHz": 0.159}, "Zn": {"Vzz_1e21_V_per_m2": 2.18, "asymmetry": 0.0, "isotope": "67Zn", "quadrupole_coupling_size_MHz": 6.44, "highest_NQR_line_MHz": 1.93}, "Br": {"Vzz_1e21_V_per_m2": 23.7, "asymmetry": 0.53, "Vzz_axis": "towards a neighbouring Zn", "isotope": "79Br", "quadrupole_coupling_size_MHz": 177, "highest_NQR_line_MHz": 92.5}}}, "ground_state": {"method": "r²SCAN+rVV10", "program": "dft", "energy_above_hull_meV_per_atom": 13, "magnetic_order": "none"}, "notes_on_the_results": {"notes": ["By Löwdin's projections, Br's p orbital along the axis of Vzz holds 1.75 electrons, and the two across it 1.89 each on average. These counts move charge from anions to cations, so they compare only between sites with like neighbours, and to about 0.03 electron. In our tests an imbalance of under 0.2 electron followed the gradient poorly.", "The remaining notes are on the crystal's structure and ground state.", "The crystal lies 13 meV per atom above another structure of this formula, one built by analogy with a form of BaZnCl₄, in space group Pnna."]}, "run_times": {"this_property": ["r²SCAN+rVV10 single point with electric field gradients (12 atoms, 128 k-points): 27 s on 4 vCPUs (Intel Xeon).", "r²SCAN+rVV10 single point (12 atoms, 128 k-points): 46 s on 4 vCPUs (Intel Xeon).", "Together these used 4.9 vCPU-minutes."]}}